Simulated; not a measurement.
{"material": "amorphous Co₅₉Fe₃₁B₁₀", "nominal_atomic_percent": {"B": 10.0, "Co": 59.0, "Fe": 31.0}, "how_its_cells_were_made": "The learned potential PET-OMat-S 1.0 cooled 4 melts of about 100 atoms (starting temperature 2700 to 2900 K) at 75 to 80 K/ps, with its pressure corrected to DFT's, to 45% of their starting temperature, and then to 300 K in a few ps. VASP, in r²SCAN at one k-point, with collinear spin from a ferromagnetic start, then relaxed each glass's atoms and volume at 0 K. So fast a quench leaves more disorder than a real glass has, and the composition may really crystallise or unmix.", "cell": "Number 3 of 4. One cell's values scatter about the glass's.", "atoms_in_the_cell": {"B": 10, "Co": 58, "Fe": 31}, "structure": {"method": "A learned potential's quench, relaxed in r²SCAN by VASP.", "cubic_cell_side_angstrom": 10.217, "positions_angstrom": {"B": [[4.89, 8.35, 0.98], [8.94, 9.71, 1.74], [9.51, 0.84, 5.39], [5.23, 5.33, 2.04], [3.99, 9.08, 9.44], [9.1, 1.86, 4.02], [2.81, 0.16, 9.57], [0.79, 4.61, 1.22], [2.0, 6.81, 4.77], [0.96, 5.89, 7.46]], "Co": [[0.54, 4.93, 9.37], [9.28, 5.98, 3.55], [2.64, 5.8, 8.54], [0.14, 7.64, 4.63], [1.78, 0.36, 2.41], [0.0, 7.76, 2.09], [8.43, 4.65, 9.23], [2.66, 9.92, 6.99], [9.74, 2.96, 5.69], [2.07, 8.33, 8.9], [7.92, 0.25, 3.36], [4.93, 0.14, 0.48], [5.46, 2.61, 4.84], [6.25, 6.6, 0.67], [7.46, 1.49, 5.33], [5.78, 2.1, 7.3], [8.17, 8.11, 3.06], [2.34, 0.0, 4.74], [6.77, 7.86, 6.98], [3.35, 4.33, 2.18], [1.34, 5.69, 2.9], [8.7, 1.03, 7.38], [2.55, 1.83, 8.48], [2.08, 8.12, 3.18], [7.26, 5.59, 6.89], [6.62, 9.24, 1.69], [1.05, 1.45, 6.6], [3.49, 1.85, 3.6], [6.19, 9.06, 4.59], [8.4, 9.21, 5.49], [9.54, 4.82, 7.26], [3.91, 3.75, 8.09], [9.11, 0.66, 10.07], [6.22, 4.23, 8.69], [10.18, 7.18, 8.89], [5.98, 8.42, 9.22], [4.67, 0.37, 5.47], [5.18, 6.13, 8.09], [3.71, 6.82, 1.81], [3.56, 6.01, 3.91], [5.38, 4.32, 6.39], [3.97, 7.14, 9.81], [0.41, 9.14, 0.38], [3.36, 2.26, 6.15], [7.17, 1.45, 1.18], [7.69, 6.76, 8.9], [1.54, 2.91, 2.13], [1.73, 7.49, 6.65], [7.49, 2.78, 3.13], [9.63, 3.19, 0.62], [6.52, 10.06, 6.9], [5.73, 0.95, 3.16], [1.19, 1.3, 0.31], [9.7, 1.39, 2.12], [2.41, 3.89, 4.46], [7.02, 4.02, 0.79], [5.3, 6.68, 5.6], [7.88, 4.31, 4.83]], "Fe": [[7.31, 5.43, 2.58], [2.25, 3.58, 10.06], [7.52, 6.82, 4.84], [7.77, 3.29, 7.0], [10.19, 2.6, 8.58], [8.34, 8.24, 0.33], [9.28, 7.09, 6.68], [1.04, 1.89, 4.22], [4.18, 9.52, 2.84], [9.18, 5.82, 0.99], [5.26, 2.38, 9.82], [0.35, 9.41, 6.33], [6.88, 0.3, 9.24], [1.65, 3.8, 7.14], [4.17, 8.12, 7.43], [0.57, 5.25, 5.32], [5.31, 3.11, 2.13], [2.73, 8.96, 0.96], [4.55, 0.42, 8.17], [5.53, 4.82, 4.07], [3.26, 5.6, 6.26], [8.59, 9.03, 8.17], [3.41, 1.66, 1.2], [4.47, 4.82, 0.09], [10.2, 9.77, 3.68], [5.66, 7.32, 3.07], [7.74, 2.44, 9.25], [3.63, 8.26, 5.03], [9.76, 3.78, 3.06], [1.63, 6.58, 0.58], [0.71, 0.08, 8.55]]}}, "density": {"method": "The volume that VASP's r²SCAN gave after the learned potential's quench.", "known_error": "Against 31 measured amorphous metals it was 3% high on average, and its root-mean-square error in a change was 9%.", "g_per_cm3": 8.18}}